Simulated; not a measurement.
{"formula": "Ba2HoCu3O6", "space_group": "P4/mmm", "property": "magnetic ground state among collinear orders", "method": {"name": "r²SCAN+U (U = 3 eV on Cu)", "program": "our DFT code", "known_error": "It can choose the wrong order, or give one to a crystal that really has none, and on three antiferromagnets of divalent Cu in our tests, r²SCAN with a U made the strongest coupling 1.3 to 1.9 times the measured one. Its competing phases and elements may have used one too. Put on one zero, their energies agreed within 0.13 meV per atom in nine of ten, but about one magnetic run in fifty ended in another state."}, "notes": ["The moments are spins alone, and a site's is that within a sphere whose radius is about 0.4 of its atom's shortest bond.", "A label such as Cu2 counts that element's sites, in the structure's order.", "Ho is calculated as trivalent, with its 4f electrons held in the core, so their moment and levels are left out. Its PAW file is pslibrary's, regenerated with an added f projector that was set by agreement with VASP.", "In our tests on ten oxides and oxychlorides of divalent Cu, the gap in r²SCAN with a U missed measured ones by 0.4 eV on average, and was from 1.0 too narrow to 0.4 too wide."], "caution": "Some of these results are doubtful; see the notes after them.", "structure": {"cell": {"a": 3.846, "c": 11.858}, "sites": [["Ba", "2g", 0, 0, 0.3048], ["Ho", "1a", 0, 0, 0], ["Cu", "1d", 0.5, 0.5, 0.5], ["Cu", "2h", 0.5, 0.5, 0.1364], ["O", "2h", 0.5, 0.5, 0.3472], ["O", "4i", 0, 0.5, 0.119]], "relaxed_in": "r²SCAN+U (U = 3 eV on Cu)", "starting_structure": "a calculated one from the Materials Project"}, "values": {"magnetic_order_without_4f_moments": "antiferromagnetic", "kind_of_order_is_decided_in_this_method": true, "net_moment_without_4f_moments_μB_per_formula_unit": 0.0, "site_moments_without_4f_moments_μB": {"Cu2": [0.59, -0.59]}, "list_of_orders": [{"order": "the ground state's order (spins opposed in all of the Cu2–Cu2 pairs at 3.29 Å, all at 3.85 Å and all at 8.56 Å)", "energy_meV_per_magnetic_atom": -169}, {"order": "spins opposed in all of the Cu2–Cu2 pairs at 3.29 Å, all at 3.85 Å and none at 8.56 Å", "energy_meV_per_magnetic_atom": -169}, {"order": "spins opposed in none of the Cu2–Cu2 pairs at 3.29 Å, all at 3.85 Å and all at 8.56 Å", "energy_meV_per_magnetic_atom": -164}, {"order": "spins opposed in none of the Cu2–Cu2 pairs at 3.29 Å, all at 3.85 Å and none at 8.56 Å", "energy_meV_per_magnetic_atom": -164}, {"order": "parallel spins", "energy_meV_per_magnetic_atom": 0}]}, "ground_state": {"method": "r²SCAN+U", "program": "our DFT code", "energy_above_hull_meV_per_atom": 0}, "notes_on_the_results": {"notes": ["By their coarse meshes of k-points, the list's energies can be several meV off.", "Spins are opposed in all of the Cu2–Cu2 pairs at 3.23 Å and in all at 3.85 Å. The spins form (112) layers 1.1 to 1.3 Å apart, two up and two down. The pairs that O bridges at over 140° are Cu–O–Cu at 3.85 Å (168°), all opposed.", "This is the lowest state found from 13 collinear starts. The list's distances and energies, per magnetic atom, are from rougher runs with fewer k-points, on the structure relaxed from parallel spins. With the two compared states relaxed and with the full k-points, this state lies 174 meV per magnetic atom below parallel spins. The list leaves out further states, from −88 up. In the list, the state at 0 is a metal. The atoms that count as magnetic here are 2/3 of the Cu.", "The electrons with a U may settle in several states, and this is the lowest that a search found in this cell."]}}